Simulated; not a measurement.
{"formula": "Bi2PuO4Te", "space_group": "P4/mmm", "property": "relaxed structure and formation energy", "method": {"name": "r²SCAN", "program": "dft", "known_error": "On compounds of Pa to Cm in our tests, with or without rVV10, it missed over 50 measured formation enthalpies by 0.07 to 0.08 eV per atom and 147 volumes by 2.2% on average."}, "notes": ["A learned potential took the relaxation's first steps, and DFT finished it. No distortion of lower symmetry was looked for, except any that an order of spins or orbitals brings, so the crystal may be unstable against one.", "The values with spin–orbit coupling rest on a further run, with no atom moved and the spins started along c. All the others leave it out. With Pa to Cm we haven't tested the coupling's effect on the formation energy against measurement, and it can differ much between functionals and between programs.", "The hull is built from a list of measured and predicted phases of these elements, in the same method. Most of those were relaxed by a learned potential and then loosely by DFT, which in a few left the potential's cell as it was.", "In our tests the cohesive energies of Th to Cm missed by up to 1 eV per atom.", "Without spin–orbit coupling, which lowers free atoms of Tl, Pb, Bi and Po, the cohesive energy is too high.", "The density takes Pu's mass number as 244.", "The states at the Fermi level are averaged over about 0.1 eV.", "Our list of phases has no other structure of this formula, so none was compared.", "A partly filled 5f shell has several states in r²SCAN, and a calculation can end in one that is up to 0.1 eV per atom above the lowest, with another gap and another ranking of the magnetic orders.", "The moments on plutonium are the spins alone, without the orbital moment, which opposes the spin and is usually as large or larger. The real moments on plutonium, and their order, may be quite different, or they may vanish.", "Plutonium has no stable isotope, so this crystal is radioactive.", "r²SCAN can give a metal moments that are too large, or that the real one lacks, and can choose the wrong order."], "caution": "Some of these results are doubtful; see the notes after them.", "values": {"formation_energy_eV_per_atom": -1.912, "energy_above_hull_meV_per_atom": 26, "cohesive_energy_eV_per_atom": 4.59, "band_gap_eV": 0.0, "states_at_fermi_level_per_eV_per_atom": 0.28, "unenhanced_sommerfeld_coefficient_mJ_per_K2_per_mol_of_atoms": 0.66, "density_g_per_cm3": 9.99, "volume_Å3_per_atom": 17.74, "magnetic_order": "ferromagnetic", "kind_of_order_is_decided_in_this_method": false, "net_moment_μB_per_formula_unit": 4.13, "formation_energy_with_spin_orbit_eV_per_atom": -1.816, "band_gap_with_spin_orbit_eV": 0.0, "states_at_fermi_level_with_spin_orbit_per_eV_per_atom": 0.27, "dimensions_of_bonding": 3, "is_polar": false, "nearest_neighbours_Å": {"Bi–O": 2.31, "Pu–O": 2.38, "Bi–Te": 3.44}, "neighbours": {"Bi": "4 O at 2.31 Å and 4 Te at 3.44 Å", "Pu": "8 O at 2.38 Å [PuO₈ cube]", "O": "2 Bi at 2.31 Å and 2 Pu at 2.38 Å", "Te": "8 Bi at 3.44 Å"}, "shortest_distances_of_other_pairs_Å": {"Bi–Pu": 3.79, "Bi–Bi": 3.9, "Pu–Pu": 3.9}, "lowest_mixture_of_other_formulas": [{"formula": "Bi2O2Te", "space_group": "I4/mmm", "share_of_atoms": 0.625, "formation_energy_eV_per_atom": -0.953, "structure_is_from": "the Materials Project"}, {"formula": "PuO2", "space_group": "Fm-3m", "share_of_atoms": 0.375, "formation_energy_eV_per_atom": -3.581, "structure_is_from": "the Materials Project"}], "energy_above_that_mixture_meV_per_atom": 26}, "structure": {"cell": {"a": 3.901, "c": 9.328}, "sites": [["Bi", "2g", 0, 0, 0.2788], ["Pu", "1c", 0.5, 0.5, 0], ["O", "4i", 0, 0.5, 0.1458], ["Te", "1d", 0.5, 0.5, 0.5]], "relaxed_in": "r²SCAN", "before_relaxation": {"source": "a calculated one from the Alexandria database", "space_group": "P4/mmm", "cell": {"a": 3.92, "c": 9.38}, "sites": [["Bi", "2g", 0, 0, 0.2786], ["Pu", "1c", 0.5, 0.5, 0], ["O", "4i", 0, 0.5, 0.1445], ["Te", "1d", 0.5, 0.5, 0.5]]}}, "notes_on_the_results": {"notes": ["Through its 4 O and 4 Te, Bi shares faces with 5 Bi, edges with 4 Bi and 4 Pu, and corners with 8 Bi. Through its 8 O, Pu shares edges with 8 Bi and 4 Pu.", "The formation energy is relative to rhombohedral Bi, distorted δ-Pu (not its usual form, antiferromagnetic in r²SCAN, unlike the real metal), O₂ molecules and trigonal Te.", "The magnetic order is undecided, since the lowest states are too close to rank with confidence.", "A distortion to a lower symmetry strains the crystal by up to 0.3% and shifts atoms by up to 0.02 Å, which is averaged out in the structure that is given.", "It has no gap, as the valence and conduction bands overlap, by at least 0.37 eV. r²SCAN puts the filled 5f levels of plutonium too high and the empty ones too low, which can close a gap, and then makes its magnetic order unreliable. Such salts are usually insulators, so the real crystal may well have a gap.", "With spin–orbit coupling it has no gap, as the valence and conduction bands, of both spins together, overlap by at least 0.28 eV. Without it there is none, as they overlap by at least 0.37 eV. The two overlaps come from different k-points, so a change in them needn't all be the coupling's."]}, "run_times": {"relaxation_and_ground_state": ["The learned potential PET-OMat, first guess at the structure, which DFT may not use (8 atoms): 7 s on 4 vCPUs (Intel Xeon).", "r²SCAN single point, 20 runs (spin-polarised): from 18 s (8 atoms, 100 k-points, light settings) to 2.5 min (16 atoms, 64 k-points, light settings) on 4 vCPUs (Intel Xeon), summing to 16 min.", "r²SCAN single point (32 atoms, 50 k-points, spin-polarised, light settings): 65 s on 16 vCPUs (Intel Xeon).", "r²SCAN relaxation, 8 runs (spin-polarised): from 87 s (8 atoms, 648 k-points, 6 steps) to 3.0 min (16 atoms, 128 k-points, 7 steps) on 16 vCPUs, summing to 18 min.", "r²SCAN single point with band energies, 3 runs (8 atoms, 648 k-points, spin-polarised): from 56 s (bands at 275 k-points) to 1.7 min (bands at 882 k-points) on 16 vCPUs (Intel Xeon), summing to 4.3 min.", "r²SCAN single point with density of states (8 atoms, 128 k-points, 1,024-point k-mesh for the density of states, spin-polarised): 29 s on 16 vCPUs (Intel Xeon).", "r²SCAN+SOC single point with density of states (8 atoms, 128 k-points, 1,024-point k-mesh for the density of states): 3.4 min on 16 vCPUs (Intel Xeon).", "r²SCAN+SOC single point with band energies (8 atoms, 128 k-points, bands at 19 k-points): 66 s on 16 vCPUs (Intel Xeon).", "Together these used 8.7 vCPU-hours."]}}